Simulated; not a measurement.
{"formula": "Rb2TiSe2S", "space_group": "P-1", "property": "effective masses", "method": {"name": "r²SCAN+rVV10 without spin–orbit coupling or phonons, as the bare bands' conductivity masses, averaged over each edge's carriers at 300 K", "program": "The DFT code and BoltzTraP2 26.3.1"}, "notes": ["A carrier's mass is the harmonic mean over directions.", "The distance to the next band is the least at one k-point, among the states within 0.1 eV of the edge.", "A density-of-states mass gives the effective density of states at 300 K, and can lie under the conductivity mass where a band isn't parabolic.", "Values are capped at 50 mₑ. A heavier mass is only rough, and the interpolation's noise can make it far too light.", "Coordinates of k are in the reciprocal axes of the conventional cell.", "The remaining notes are on the crystal's structure and ground state.", "The gap in r²SCAN+rVV10 is typically 20 to 30% too narrow, by our tests."], "caution": "Some of these results are doubtful; see the notes after them.", "values": {"electron_mass_mₑ": 13, "electron_masses_by_direction_mₑ": {"at 3° from a": 4.9, "at 6° from [01−1]": 45, "at 5° from [1−1−1]": "over 50"}, "electron_density_of_states_mass_mₑ": 10, "effective_density_of_conduction_states_at_300_K_per_cm3": 8e+20, "conduction_bottom_at": "Γ", "distance_to_the_next_conduction_band_eV": 0.73, "hole_mass_mₑ": 4.5, "hole_masses_by_direction_mₑ": {"at 14° from [11−1]": 2.6, "at 13° from [011]": 5.5, "at 19° from the normal to the bc plane": 10}, "hole_density_of_states_mass_mₑ": 6.3, "effective_density_of_valence_states_at_300_K_per_cm3": 3.9e+20, "valence_top_at": "near k = (0.1, 0.33, 0.32)", "distance_to_the_next_valence_band_eV": 0.03}, "structure": {"cell": {"a": 7.03, "b": 7.605, "c": 8.736, "alpha": 73.78, "beta": 70.19, "gamma": 66.96}, "sites": [["Rb", "2i", 0.0848, 0.1913, 0.1473], ["Rb", "2i", 0.3477, 0.5508, 0.3118], ["Ti", "2i", 0.3727, 0.0542, 0.677], ["Se", "2i", 0.1625, 0.3682, 0.7272], ["Se", "2i", 0.3832, 0.8237, 0.9166], ["S", "2i", 0.2882, 0.9499, 0.4888]], "relaxed_in": "r²SCAN+rVV10", "starting_structure": "a calculated one from the Open Quantum Materials Database"}, "ground_state": {"method": "r²SCAN+rVV10", "program": "dft", "energy_above_hull_meV_per_atom": 22, "magnetic_order": "none"}, "notes_on_the_results": {"notes": ["Electrons, whose edge lies at Γ: 4.92 mₑ at 3° from a, 45.0 at 6° from [01−1] and 96 at 5° from [1−1−1], with a harmonic mean of 12.7. Their density-of-states mass, with all bands and valleys, is 10.0 mₑ. At the edge's own wavevector, the next band lies 0.74 eV higher. Among the states within 0.1 eV of the edge, that vertical distance falls to about 0.73 eV."], "on_the_method": {"known_error": "We have no test on bands as narrow as its electrons' and holes', whose masses depend strongly on the functional, and whose real carriers often hop as small polarons."}}, "run_times": {"this_property": ["r²SCAN+rVV10 single point with band energies, 5 runs (12 atoms, 36 k-points): from 8 s (bands at 54 k-points) to 41 s (bands at 320 k-points) on 16 vCPUs, summing to 1.8 min.", "r²SCAN+rVV10 single point with band energies (12 atoms, 36 k-points, bands at 1 k-point): 10 s on 4 vCPUs (Intel Xeon).", "BoltzTraP2, band interpolation and Boltzmann transport (12 atoms, 5 bands, 383 irreducible k-points): 6 s on 4 vCPUs (Intel Xeon).", "Together these used 29 vCPU-minutes."]}}